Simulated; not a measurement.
{"formula": "Zr2Si", "space_group": "I4/mcm", "property": "surface energy and work function", "of": {"face": "(1 0 0)", "termination": "Zr, with Si at 1.04 Å beneath it as cut"}, "method": {"name": "r²SCAN on a slab", "program": "dft", "known_error": "In our r²SCAN tests, work functions were 0.2 eV too low on average and up to 0.7 (37 faces of 16 crystals), and five elements' mean surface energies within 21% of measurement; compounds' are untested."}, "notes": ["The surface stress is rough: in our test on one face of a metal, it went from 0.8 to 1.9 N/m with the mesh and the thickness.", "The cut breaks 34.2 Zr–Zr (3.17 to 3.53 Å) and 22.8 Zr–Si (2.83 Å) bonds per nm², for the two new faces together.", "The slab is bare and stoichiometric. A learned potential (PET-OMat) chose its cut and starting positions, from which r²SCAN relaxed it. A reconstruction may have been missed, and no other thickness was tried."], "structure": {"cell": {"a": 6.628, "c": 5.298}, "sites": [["Zr", "8h", 0.1576, 0.6576, 0], ["Si", "4a", 0, 0, 0.25]], "relaxed_in": "r²SCAN", "starting_structure": "a measured one from the Crystallography Open Database", "slab": {"atoms": 30, "thickness_A": 16.6, "surface_cell": {"a": 5.3, "b": 6.63, "gamma": 90.0}}}, "values": {"surface_energy_J_per_m2": 2.55, "work_function_eV": 2.72, "tensile_surface_stress_averaged_over_directions_N_per_m": 0.7, "outer_atoms_move_out_from_slab_middle_A": {"Zr": -0.13}}, "ground_state": {"method": "r²SCAN", "program": "dft", "energy_above_hull_meV_per_atom": 0, "magnetic_order": "none"}, "notes_on_the_results": {"notes": ["Another cut of this face gives 2.53 J/m²."]}, "run_times": {"this_property": ["The learned potential PET-OMat, first guess at the structure, which DFT may not use (6 atoms): 14 s on 4 vCPUs (AMD EPYC).", "The learned potential PET-OMat, screening and relaxations of candidate slabs, 3 runs (at most 112 atoms): from 27 s (1 face) to 81 s (13 faces) on 16 vCPUs (Intel Xeon), summing to 2.3 min.", "r²SCAN relaxation in a fixed cell, 4 runs (cell with vacuum): from 64 s (30 atoms, 42 k-points, 4 steps) to 7.0 min (60 atoms, 21 k-points, 5 steps) on 16 vCPUs, summing to 13 min.", "r²SCAN single point, 5 runs: from 45 s (18 atoms, 121 k-points, cell with vacuum) to 2.8 min (60 atoms, 55 k-points, cell with vacuum) on 16 vCPUs (AMD EPYC), summing to 6.8 min.", "r²SCAN single point, 3 runs (6 atoms): from 49 s (1,694 k-points) to 93 s (1,980 k-points) on 4 vCPUs, summing to 3.5 min.", "Together these used 6.1 vCPU-hours.", "These runs were for 4 cuts of its faces together."]}}